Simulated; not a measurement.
{"formula": "Al8O5(BO4)(BO3)3", "space_group": "C2/m", "property": "surface energy and band edges", "of": {"face": "(1 0 -1)", "termination": "4 O, with Al at 0.45 Å, half a plane of Al2O2B4 at 0.73 Å and O at 1.83 Å beneath it as cut"}, "method": {"name": "r²SCAN on a slab, with HSE06 for the band edges that are marked so", "program": "dft", "known_error": "In our tests on ten faces, ionisation energies were on average 0.4 eV off in HSE06 and 0.8 in r²SCAN, and up to 1.1 and 1.7 too low (MgO), and seven faces' affinities 0.3 and 0.4 eV off on average, and up to 0.9 and 1.2; the surface energy is untested."}, "notes": ["The band edges are the crystal's own, and leave out the face's states in the gap.", "The cut isn't flat, but goes round some atoms.", "The cut breaks 12.1 Al–O (1.80 to 2.06 Å) bonds per nm², for the two new faces together.", "The slab is bare and stoichiometric. A learned potential (PET-OMat) chose its cut and starting positions, from which r²SCAN relaxed it, with its middle held. A reconstruction may have been missed.", "The remaining notes are on the crystal's structure and ground state.", "The gap in r²SCAN is typically 20 to 30% too narrow, by our tests."], "structure": {"cell": {"a": 14.753, "b": 5.536, "c": 15.057, "beta": 91.1}, "sites": [["Al", "4e", 0.25, 0.25, 0], ["Al", "4f", 0.25, 0.25, 0.5], ["Al", "4i", 0.0694, 0, 0.0687], ["Al", "4i", 0.1704, 0, 0.3442], ["Al", "4i", 0.3062, 0, 0.1583], ["Al", "4i", 0.362, 0, 0.3371], ["Al", "8j", 0.0014, 0.2439, 0.7554], ["B", "4i", 0.1115, 0, 0.6127], ["B", "4i", 0.1234, 0, 0.8827], ["B", "4i", 0.3726, 0, 0.6304], ["B", "4i", 0.3986, 0, 0.8963], ["O", "4i", 0.0565, 0, 0.9512], ["O", "4i", 0.0703, 0, 0.2835], ["O", "4i", 0.0734, 0, 0.7992], ["O", "4i", 0.1798, 0, 0.5516], ["O", "4i", 0.1962, 0, 0.0622], ["O", "4i", 0.2591, 0, 0.2674], ["O", "4i", 0.2902, 0, 0.4329], ["O", "4i", 0.3328, 0, 0.9584], ["O", "4i", 0.4193, 0, 0.2239], ["O", "4i", 0.4334, 0, 0.6994], ["O", "8j", 0.0656, 0.2843, 0.1355], ["O", "8j", 0.0789, 0.2174, 0.6435], ["O", "8j", 0.1604, 0.286, 0.4045], ["O", "8j", 0.1813, 0.2162, 0.8937]], "relaxed_in": "r²SCAN", "starting_structure": "a calculated one from the Open Quantum Materials Database", "slab": {"atoms": 180, "thickness_A": 16.0, "surface_cell": {"a": 5.54, "b": 20.88, "gamma": 90.0}}}, "values": {"surface_energy_J_per_m2": 1.13, "ionisation_energy_eV": 8.9, "electron_affinity_eV": 3.9, "ionisation_energy_hse06_eV": 9.76, "electron_affinity_hse06_eV": 3.57, "gap_at_face_eV": 3.51, "filled_surface_states_above_valence_top_eV": 1.49, "tensile_surface_stress_averaged_over_directions_N_per_m": 0.8, "outer_atoms_move_out_from_slab_middle_A": {"O": {"least": -0.11, "greatest": 0.01}}}, "ground_state": {"method": "r²SCAN", "program": "dft", "energy_above_hull_meV_per_atom": 0, "magnetic_order": "none"}, "run_times": {"this_property": ["The learned potential PET-OMat, first guess at the structure, which DFT may not use (60 atoms): 17 s on 4 vCPUs (Intel Xeon).", "The learned potential PET-OMat, screening and relaxations of candidate slabs, 4 runs: from 6.1 min (at most 128 atoms, 1 face) to 18 min (at most 200 atoms, 6 faces) on 16 vCPUs (AMD EPYC), summing to 45 min.", "r²SCAN relaxation in a fixed cell, 6 runs (cell with vacuum): from 33 s (120 atoms, 3 k-points, 6 steps) to 2.1 min (180 atoms, 6 k-points, 7 steps) on 16 vCPUs (Intel Xeon), summing to 7.0 min.", "r²SCAN single point, 12 runs: from 15 s (120 atoms, 3 k-points, cell with vacuum) to 1.9 min (180 atoms, 8 k-points, cell with vacuum) on 16 vCPUs (Intel Xeon), summing to 7.7 min.", "r²SCAN single point with band energies, 4 runs: from 14 s (60 atoms, 12 k-points, bands at 1 k-point) to 3.9 min (180 atoms, 8 k-points, bands at 18 k-points, cell with vacuum) on 16 vCPUs (Intel Xeon), summing to 11 min.", "HSE06 single point with band energies (60 atoms, 12 k-points, bands at 1 k-point): 43 s on 16 vCPUs (Intel Xeon).", "HSE06 single point, 3 runs (120 atoms, 3 k-points, cell with vacuum): 2.2 to 3.9 min each on 16 vCPUs (Intel Xeon), summing to 9.5 min.", "Together these used 22 vCPU-hours.", "These runs were for 3 cuts of its faces together."]}}